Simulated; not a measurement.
{"film": "amorphous LaAlO₃", "guest": "Be", "method": "Plane-wave PAW DFT in our DFT code, at Γ, in fixed periodic cells with one added atom of the guest. Many starts were proposed by a learned potential, and r²SCAN found every structure here, with a cutoff of 330 eV, coarse grids and a held total spin. Energies are single points at those structures, with a free spin and the program's search for lower electronic states, in r²SCAN, r²SCAN+rVV10 and PBEsol at 570 eV, and in HSE06 and DD-PBE0 at 510 eV. (The cutoffs are smooth, and the program's warnings quote their upper ends, 10% higher.) Another method may prefer another site, spin or path than r²SCAN's. DD-PBE0 is PBE0 with 1/ε∞ of exact exchange, here 0.29. A full shell with a wide gap was tested for a magnetic state only in r²SCAN. There is no spin–orbit coupling, and no thermal or zero-point term. A cell's highest filled and lowest empty Kohn–Sham levels are given where they lie at the guest, shifted for its images, which can put them outside the gap.", "cells": "The film is modelled by 6 periodic cells, with no surface, which were chosen from 8 for a low energy and a wide gap. First the learned potential PET-MAD-S 1.6 quenched them from the melt at a median rate of about 60 K/ps, with springs to keep hot anions from pairing. r²SCAN, in an earlier build of our DFT code, then aged each by keeping whichever of over 100 local disturbances lowered it, and r²SCAN+rVV10 relaxed it to zero stress. This record uses 2 of them.", "check_against_measurements": "We found no measured energy of solution or charge level to check these against. Ten ions' bonds in silica, two silicate glasses and As₂Se₃ were a mean of 3.7% from those in X-ray absorption, and mostly too long, which missed our mark of 3%. The measured ions have compensating charges nearby, which these lack, and six are in a glass of another composition.", "known_errors": "Cells scatter by a median 0.14 eV, and in 10 trials another seed's first search moved the stablest energy by a mean of 0.15 eV (each about 6% of a typical one), and at worst by 0.65 eV. In cells four times as large, 9 energies at charge +1 moved by a mean of 0.02 eV (about 1%), 16 at +2 by 0.10 eV (2%), and 10 at higher charges by 0.25 eV (5%), and at worst by 0.53 eV. About a tenth of charged sites have a potential that is centred away from the guest, and can be further off. VASP's r²SCAN, at the same structures, differed from 21 energies of solution by a mean of 0.04 eV (1.5%). A search twice as hard found a site over 0.1 eV lower for 16 of 81 charges, and ended that much higher for 3. Real films have rarer and deeper sites, and other defects, than a few small cells do, and their density may differ.", "film_alone": {"atoms_in_a_cell": {"Al": 21, "La": 21, "O": 63}, "density_g_per_cm3": 4.99, "r²SCAN_permittivity_at_Γ_as_a_median_of_three_cells": {"static": 16.14, "optical": 3.48}, "gap_at_Γ_eV": {"r²SCAN": 4.15, "r²SCAN+rVV10": 4.06, "PBEsol": 3.61, "HSE06": 5.2, "DD-PBE0": 6.3}}, "definitions": "An energy of solution is that of moving one atom from its own crystal (hcp Be, relaxed in each semilocal method on a dense mesh), or from the vacuum, to the lowest site found in a cell. Any electrons go to or from the middle of that method's gap. A real contact sets another Fermi level, and each eV higher adds the charge × 1 eV, so a negative energy needn't mean that the metal dissolves. A charge is the whole cell's, and needn't be the guest's oxidation state. Its images are corrected by Kumagai and Oba's scheme. Charges from 0 to +2 were tried. A learned potential relaxed over 100 starts in a cell, in its voids and its bonds, and at each charge r²SCAN relaxed the lowest few and some others. In cell 1 r²SCAN also started from low sites found there for Ga. In cell 2 r²SCAN also started from low sites found there for Ga. The guest replaces no atom, so a slow reaction with the film could end lower. A charge has values only if r²SCAN leaves no loose electron, hole or spin in the film in at least half of the cells, though the film's own bonds may take up or give a pair of electrons. A level under 0 or over the gap lies in a band. Two of the film's atoms count as bonded up to 0.33 Å over their covalent radii's sum, unless both are Si, Ge, B or P and they share two or more N, O or C neighbours. A bond is listed as broken or made only if their distance also changes by over 0.5 Å, and a metal's contacts with metals, Si or Ge aren't listed.", "stablest_charge_at_mid-gap": {"r²SCAN": "+2", "r²SCAN+rVV10": "+2", "PBEsol": "+2", "HSE06": "+2", "DD-PBE0": "+2"}, "its_mean_energy_of_solution_eV": {"from_its_crystal": {"r²SCAN": -2.64, "r²SCAN+rVV10": -2.77, "PBEsol": -2.58}, "from_the_free_atom": {"r²SCAN": -6.44, "r²SCAN+rVV10": -6.65, "PBEsol": -6.56, "HSE06": -6.73, "DD-PBE0": -6.92}}, "methods_agree_on": {"the_sign_from_its_crystal": true, "the_sign_from_the_free_atom": true}, "by_charge": {"+2": {"mean_from_its_crystal_eV": {"r²SCAN": -2.64, "r²SCAN+rVV10": -2.77, "PBEsol": -2.58}, "mean_from_the_free_atom_eV": {"r²SCAN": -6.44, "r²SCAN+rVV10": -6.65, "PBEsol": -6.56, "HSE06": -6.73, "DD-PBE0": -6.92}, "r²SCAN_lowest_sites": {"cell 1": {"from_its_crystal_eV": -2.34, "charge_correction_in_that_eV": 0.43, "film's_bonds_changed": {"broken": {"La–O": 3}, "made": {"La–O": 1}}, "neighbours_Å": "O 1.57, O 1.62, O 1.63, O 1.79", "guest's_Bader_charge_e": 1.74, "cell's_moment_μB": 0, "atoms_within_3.6_Å_of_the_guest_xyz": "O -0.74 -1.39 -0.07; O 0.10 0.49 1.54; O -0.38 1.19 -1.04; O 1.74 -0.03 -0.40; Al 1.83 0.14 1.38; Al 1.17 0.85 -1.81; Al -1.72 -1.56 -1.52; La -1.86 2.02 0.95; La -1.72 -1.32 2.32; O 2.21 -1.44 1.93; O -2.19 -0.18 -2.53; O 1.09 -0.09 -3.25; La 1.10 -3.22 -0.66"}, "cell 2": {"from_its_crystal_eV": -2.94, "charge_correction_in_that_eV": 0.38, "film's_bonds_changed": {"broken": {"La–O": 3}, "made": {"La–O": 4}}, "neighbours_Å": "O 1.51, O 1.52, O 1.57", "guest's_Bader_charge_e": 1.74, "cell's_moment_μB": 0, "atoms_within_3.6_Å_of_the_guest_xyz": "O 0.66 0.51 -1.26; O -0.13 -1.44 0.48; O -1.02 1.01 0.63; Al 0.79 -0.56 -2.63; Al -0.75 1.42 2.32; La -2.34 -1.29 1.02; La -1.18 2.20 -1.57; O 1.14 -2.17 -2.00; La 1.84 -2.57 0.71; O -2.96 -0.77 -1.20; O 2.34 -0.77 2.23; O -1.32 -0.07 3.13; O 2.87 1.78 0.45; O 3.32 -0.95 -0.21; Al 3.28 0.22 1.11; O 0.67 2.38 2.56"}}}}, "charges_with_no_value": {"0": "In r²SCAN an electron lies in the film, away from the guest, in most or all of the cells.", "+1": "In r²SCAN an electron lies in the film, away from the guest, in most or all of the cells."}, "run_times": ["the guest's starting places, by geometry alone, 2 runs: 6 s each on 4 vCPUs (AMD EPYC 9755).", "relaxations with a learned potential, and not DFT, 12 runs (106 atoms): 3 to 14 s each on one shared H100.", "relaxations at each charge, in r²SCAN at the searches' cutoff, in our DFT code, 2 runs (106 atoms): 35 to 45 s each on one H100.", "relaxations at each charge, in r²SCAN at the searches' cutoff, in our DFT code, 3 runs (106 atoms): 2 to 105 s each on 4 vCPUs (AMD EPYC 9755).", "single points in r²SCAN, then r²SCAN+rVV10, then PBEsol, with the search for lower states, in our DFT code, 4 runs (105 to 106 atoms): 85 to 111 s each on 8 vCPUs (AMD EPYC, AMD EPYC 9755, Intel Xeon).", "single points in HSE06, then DD-PBE0, with the search for lower states, in our DFT code, 2 runs (105 atoms): 16 to 19 s each on one H200.", "relaxations of the film with the guest taken out, in r²SCAN at the searches' cutoff, in our DFT code, 3 runs (105 atoms): 219 to 253 s each on 4 vCPUs (AMD EPYC 9755).", "single points in HSE06, then DD-PBE0, with the search for lower states, in our DFT code, 2 runs (106 atoms): 16 to 35 s each on one H100.", "single points in r²SCAN, with the search for lower states, in our DFT code (105 atoms): 164 s on 8 vCPUs (AMD EPYC 9755).", "the free atom in r²SCAN, in our DFT code (1 atoms): 161 s on 8 vCPUs (AMD EPYC).", "the free atom in r²SCAN+rVV10, in our DFT code (1 atoms): 165 s on 8 vCPUs (AMD EPYC).", "the free atom in PBEsol, in our DFT code (1 atoms): 28 s on 8 vCPUs (AMD EPYC).", "the free atom in HSE06, in our DFT code (1 atoms): 61 s on 8 vCPUs (AMD EPYC).", "the free atom in DD-PBE0, in our DFT code (1 atoms): 47 s on 8 vCPUs (AMD EPYC 9755).", "the guest's own crystal, relaxed in r²SCAN, in our DFT code (2 atoms): 19 s on 8 vCPUs (AMD EPYC).", "the guest's own crystal, relaxed in r²SCAN+rVV10, in our DFT code (2 atoms): 23 s on 8 vCPUs (AMD EPYC).", "the guest's own crystal, relaxed in PBEsol, in our DFT code (2 atoms): 16 s on 8 vCPUs (AMD EPYC)."]}